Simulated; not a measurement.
{"formula": "Sc6In2N", "space_group": "Fm-3m", "property": "magnetic ground state among collinear orders", "method": {"name": "r²SCAN", "program": "dft", "known_error": "On metals with no moment on V to Ni or in an f shell in our tests, it told rightly whether a magnet has a net moment or is an antiferromagnet in 4 of 7, gave moments to 7 of 18 that have no magnetic order, and made weak magnets' moments several times too large. Its competing phases and elements may have used one too. Put on one zero, their energies agreed within 0.13 meV per atom in nine of ten, but about one magnetic run in fifty ended in another state."}, "notes": ["The moments are spins alone, and a site's is that within a sphere whose radius is about 0.4 of its atom's shortest bond.", "The polarisation is averaged over about 0.1 eV."], "caution": "Some of these results are doubtful; see the notes after them.", "structure": {"cell": {"a": 9.006}, "sites": [["Sc", "24e", 0.2448, 0, 0], ["In", "8c", 0.25, 0.25, 0.25], ["N", "4a", 0, 0, 0]], "relaxed_in": "r²SCAN", "starting_structure": "a calculated one from the Alexandria database"}, "values": {"magnetic_order": "ferromagnetic", "kind_of_order_is_decided_in_this_method": false, "net_moment_μB_per_formula_unit": 2.14, "magnetisation_T": 0.14, "site_moments_μB": {"Sc": 0.16, "N": -0.04}, "spin_polarisation_at_fermi_level_percent": 34, "list_of_orders": [{"order": "parallel spins (0.1 μB on Sc)", "energy_meV_per_magnetic_atom": 0}, {"order": "no moments", "energy_meV_per_magnetic_atom": 4.6}]}, "ground_state": {"method": "r²SCAN", "program": "dft", "energy_above_hull_meV_per_atom": 44}, "notes_on_the_results": {"notes": ["By their coarse meshes of k-points, the list's energies can be several meV off.", "The magnetic order is undecided, since the lowest states are too close to rank with confidence. One of them has no moments, and the values are for another. The pairs that N bridges at over 140° are Sc–N–Sc at 4.41 Å (180°). DFT often gives a metal weak moments that the real one lacks, so this one's may not be real.", "This is the lowest state found from seven collinear starts. The list's distances and energies, per Sc, are from rougher runs with fewer k-points, on the structure relaxed from parallel spins. With the two compared states relaxed and with the full k-points, the best other state lies 3.0 meV per Sc higher."]}}